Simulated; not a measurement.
{"formula": "Ba4As2Te", "space_group": "I4_1/amd", "property": "surface energy and band edges", "of": {"face": "(0 0 1)", "terminations": ["half a plane of Te, with 2 Ba at 0.94 Å beneath it as cut", "half a plane of Te, with 2 Ba at 0.94 Å beneath it as cut"]}, "method": {"name": "r²SCAN+rVV10 on a slab, with HSE06 for the band edges that are marked so", "program": "dft", "known_error": "In our tests on ten faces, ionisation energies were on average 0.4 eV off in HSE06 and 0.8 in r²SCAN, and up to 1.1 and 1.7 too low (MgO), and seven faces' affinities 0.3 and 0.4 eV off on average, and up to 0.9 and 1.2; the surface energy is untested."}, "notes": ["The band edges are the crystal's own, and leave out the face's states in the gap, which either side may hold.", "The cut leaves half of one plane on each side, and a face that ends in a whole plane can have very different values.", "The slab's two sides end in the same planes, but their atoms may lie differently, so its energy and stress are their means, and any pair of numbers has one for each.", "The slab is bare and stoichiometric. A learned potential (PET-OMat) chose its cut and starting positions, from which r²SCAN+rVV10 relaxed it, with its middle held. A reconstruction may have been missed.", "The values leave out spin–orbit coupling.", "The remaining notes are on the crystal's structure and ground state.", "Without spin–orbit coupling, a narrow gap in r²SCAN+rVV10 of a compound of Sb, Te, Hg or Tl can be too wide as well as too narrow."], "caution": "Some of these results are doubtful; see the notes after them.", "structure": {"origin_choice": 2, "cell": {"a": 10.544, "c": 10.757}, "sites": [["Ba", "16h", 0, 0.067, 0.7124], ["As", "8c", 0, 0, 0], ["Te", "4b", 0, 0.25, 0.375]], "relaxed_in": "r²SCAN+rVV10", "starting_structure": "a calculated one from the Alexandria database", "slab": {"atoms": 84, "thickness_A": 16.1, "surface_cell": {"a": 10.54, "b": 21.09, "gamma": 90.0}}}, "values": {"mean_surface_energy_J_per_m2": 0.5, "ionisation_energy_eV": [3.2, 3.23], "electron_affinity_eV": [2.25, 2.28], "ionisation_energy_hse06_eV": [3.3, 3.31], "electron_affinity_hse06_eV": [2.03, 2.04], "filled_surface_states_above_valence_top_eV": 0.12, "empty_surface_states_below_conduction_bottom_eV": 0.39, "mean_tensile_surface_stress_averaged_over_directions_N_per_m": 0.4, "outer_atoms_move_out_from_slab_middle_A": [{"Te": -0.54}, {"Te": -0.54}]}, "ground_state": {"method": "r²SCAN+rVV10", "program": "dft", "energy_above_hull_meV_per_atom": 77, "magnetic_order": "none"}, "notes_on_the_results": {"notes": ["The cut breaks 3.6 Ba–As (3.17 Å) and 1.8 Ba–Te (3.47 Å) bonds per nm², besides 5.4 Ba–Te (4.11 Å) contacts, for the two new faces together.", "Another cut of this face, which the learned potential puts about as low or lower, wasn't calculated to the end or failed a check."]}, "run_times": {"this_property": ["The learned potential PET-OMat, first guess at the structure, which DFT may not use (14 atoms): 8 s on 4 vCPUs (AMD EPYC).", "The learned potential PET-OMat, screening and relaxations of candidate slabs, 3 runs (at most 128 atoms): from 64 s (1 face) to 8.1 min (12 faces) on 16 vCPUs, summing to 11 min.", "r²SCAN+rVV10 single point, 22 runs: from 22 s (28 atoms, 42 k-points) to 3.9 min (84 atoms, 18 k-points, cell with vacuum) on 16 vCPUs, summing to 34 min.", "r²SCAN+rVV10 single point, 3 runs (14 atoms): from 22 s (63 k-points) to 25 s (80 k-points) on 4 vCPUs (AMD EPYC), summing to 71 s.", "r²SCAN+rVV10 relaxation in a fixed cell, 8 runs (cell with vacuum): from 1.7 min (56 atoms, 8 k-points, 4 steps) to 14 min (84 atoms, 12 k-points, 17 steps) on 16 vCPUs, summing to 46 min.", "r²SCAN+rVV10 single point with band energies, 3 runs (84 atoms, cell with vacuum): from 5.3 min (18 k-points, bands at 9 k-points) to 13 min (8 k-points, bands at 14 k-points) on 16 vCPUs, summing to 24 min.", "r²SCAN+rVV10 single point with band energies, 2 runs (14 atoms, bands at 1 k-point): 11 s (3×3×3 k-mesh) and 14 s (32 k-points) on 4 vCPUs (AMD EPYC).", "HSE06 single point, 2 runs: 21 s (14 atoms, 3×3×3 k-mesh) and 3.1 min (56 atoms, 2 k-points, cell with vacuum) on 16 vCPUs (AMD EPYC).", "Together these used 32 vCPU-hours.", "These runs were for 6 cuts of its faces together."]}}